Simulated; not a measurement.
{"formula": "Y2MnRuSi2", "space_group": "P-4m2", "property": "magnetic ground state among collinear orders", "method": {"name": "r²SCAN", "program": "dft", "known_error": "On metals of V to Ni other than oxides and halides in our tests, it told rightly whether a magnet has a net moment or is an antiferromagnet in 82 of 96, made strong magnets' net moments 14% too large on average, and gave moments to 13 of 22 that have no magnetic order. Its competing phases and elements may have used any of our builds. Put on one zero, their energies agreed within 0.13 meV per atom in nine of ten, but about one magnetic run in fifty ended in another state."}, "notes": ["The moments are spins alone, and a site's is that within a sphere whose radius is about 0.4 of its atom's shortest bond.", "The polarisation is averaged over about 0.1 eV.", "Moments that are too large can reverse the polarisation's sign, as they do in iron.", "In our tests r²SCAN made most magnetic metals' net moments too large, a few by over half. A weak moment can be several times too large, and even a large one may not be real."], "caution": "Some of these results are doubtful; see the notes after them.", "values": {"magnetic_order": "ferromagnetic", "kind_of_order_is_decided_in_this_method": true, "net_moment_μB_per_formula_unit": 3.23, "magnetisation_T": 0.33, "site_moments_μB": {"Mn": 3.26, "Ru": -0.03, "Si": -0.06}, "spin_polarisation_at_fermi_level_percent": 14, "list_of_orders": [{"order": "parallel spins", "energy_meV_per_magnetic_atom": 0}, {"order": "spins opposed in none of the Mn–Mn pairs at 3.99 Å and half at 7.14 Å", "energy_meV_per_magnetic_atom": 33}, {"order": "spins opposed in all of the Mn–Mn pairs at 3.99 Å and all at 7.14 Å", "energy_meV_per_magnetic_atom": 99}, {"order": "spins opposed in none of the Mn–Mn pairs at 3.99 Å and all at 7.14 Å", "energy_meV_per_magnetic_atom": 101}]}, "structure": {"cell": {"a": 3.99, "c": 7.138}, "sites": [["Y", "2g", 0, 0.5, 0.3344], ["Mn", "1a", 0, 0, 0], ["Ru", "1b", 0.5, 0.5, 0], ["Si", "2g", 0, 0.5, 0.7944]], "relaxed_in": "r²SCAN", "starting_structure": "a calculated one from the Open Quantum Materials Database"}, "ground_state": {"method": "r²SCAN", "program": "dft", "energy_above_hull_meV_per_atom": 7}, "notes_on_the_results": {"notes": ["By their coarse meshes of k-points, the list's energies can be several meV off.", "This is the lowest state found from 11 collinear starts. The list's distances and energies, per Mn, are from rougher runs with fewer k-points, on the structure relaxed from parallel spins. With the full k-points, and relaxed only where that promised a gain, the best other state lies 29 meV per Mn higher. The best other state turns over less often than the simplest orders do, as with two layers up and two down, or unevenly, as with one spin in four. Against parallel spins, the lowest of the simplest lies at +95 meV per Mn with the full k-points. The list leaves out further states, from +130 up."]}}